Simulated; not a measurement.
{"formula": "GaP", "space_group": "F-43m", "property": "relaxed structure and ground state", "method": {"name": "B3LYP", "program": "dft", "in_general": "The crystal is relaxed with density functional theory in a plane-wave PAW code, using B3LYP, a hybrid functional that was fitted to molecules, with a fifth of exact exchange, with spin. DFT starts from a learned potential's guess (PET-MAD or PET-OMat) where that lies near the starting structure, and from the starting structure too where the guess goes far. A few collinear magnetic orders are tried wherever a moment survives, and the relaxation keeps the starting symmetry unless such an order lowers it. All this is at 0 K, for perfectly ordered crystals, without zero-point energy, spin–orbit coupling, a Hubbard U or long-range dispersion forces. Here r²SCAN relaxes each crystal first and searches its magnetic orders. B3LYP then relaxes it again on a coarser k-mesh, and its energy is corrected to the usual mesh by the change that r²SCAN shows between the two. In HSE06, where we tested it, that leaves an error of about 2 meV per atom in an insulator, and up to 20 in a metal. Where both functionals give a crystal no moments and a gap of over 0.15 eV, and r²SCAN shows that the coarser mesh displaces its structure, that is corrected in the same way."}, "values": {"volume_Å3_per_atom": 21.15, "density_g_per_cm3": 3.95, "formation_energy_eV_per_atom": -0.554, "band_gap_eV": 2.58, "least_direct_gap_eV": 2.58, "magnetic_order": "none"}, "structure": {"cell": {"a": 5.531}, "sites": [["Ga", "4a", 0, 0, 0], ["P", "4c", 0.25, 0.25, 0.25]], "relaxed_in": "B3LYP", "starting_structure": "a measured one from the Crystallography Open Database", "before_relaxation": {"space_group": "F-43m", "cell": {"a": 5.45}, "sites": [["Ga", "4a", 0, 0, 0], ["P", "4c", 0.25, 0.25, 0.25]]}}, "measured": ["Measured at an unlisted temperature: a = 5.450 Å (Wyckoff, Crystal Structures, volume 1, 1963; COD 9008846). The relaxed volume is 4.5% larger."], "notes_on_the_results": {"notes": ["Relaxed GaP: space group F-43m, 2 atoms in the primitive cell, 21.15 Å³ per atom, 3.95 g/cm³", "Neighbours: Ga has 4 P at 2.40 Å [GaP₄ tetrahedron]. P has 4 Ga at 2.40 Å. The shortest Ga–Ga distance is 3.91 Å.", "Formation energy: −0.554 eV per atom, from α-Ga (space group Cmce) and black P (space group Cmce; measured enthalpies start from red P or else from white P, which lies higher).", "Magnetism: no moments.", "r²SCAN had relaxed the crystal to 20.25 Å³ per atom.", "Band gap (B3LYP): 2.58 eV, direct, at Γ. On this structure r²SCAN's gap is 1.90 eV, from Γ to L, and its least direct gap is 1.98 eV."]}, "run_times": {"this_calculation": ["r²SCAN single point, 4 runs (2 atoms): from 1 s to 2 s (both of those: 1,024 k-points) on 4 vCPUs (Intel Xeon), summing to 6 s.", "r²SCAN relaxation (2 atoms, 6×6×6 k-mesh, 3 steps): 3 s on 4 vCPUs (Intel Xeon).", "B3LYP relaxation (2 atoms, 5×5×5 k-mesh, 4 steps): 17 s on 16 vCPUs (Intel Xeon).", "r²SCAN single point with band energies, 3 runs (2 atoms, 6×6×6 k-mesh): from 1 s (bands at 18 k-points) to 2 s (bands at 68 k-points) on 4 vCPUs (Intel Xeon), summing to 4 s.", "B3LYP single point with band energies (2 atoms, 6×6×6 k-mesh, bands at 1 k-point): 9 s on 16 vCPUs (Intel Xeon).", "Together these used 7.8 vCPU-minutes."]}}